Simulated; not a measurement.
{"formula": "ErVO4", "space_group": "I4_1/amd", "property": "surface energy and band edges", "of": {"face": "(1 1 0)", "termination": "2 O, with ErV at 0.93 Å beneath it as cut"}, "method": {"name": "r²SCAN on a slab, with HSE06 for the band edges that are marked so", "program": "our DFT code", "known_error": "In our tests on ten faces, ionisation energies were on average 0.4 eV off in HSE06 and 0.8 in r²SCAN, and up to 1.1 and 1.7 too low (MgO), and seven faces' affinities 0.3 and 0.4 eV off on average, and up to 0.9 and 1.2; the surface energy is untested."}, "notes": ["The band edges are the crystal's own, and leave out the face's states in the gap.", "The cut breaks 12.9 Er–O (2.27 Å) bonds per nm², for the two new faces together.", "The band edges leave out the 4f levels of Er, which may really lie in the gap and set the ionisation energy or the affinity.", "The slab is bare and stoichiometric. A learned potential (PET-OMat) chose its cut and starting positions, from which r²SCAN relaxed it, with its middle held. A reconstruction may have been missed.", "The remaining notes are on the crystal's structure and ground state.", "Er is calculated as trivalent, with its 4f electrons held in the core, so their moment and levels are left out. Its PAW file is pslibrary's, regenerated with an added f projector that was set by agreement with VASP.", "The gap in r²SCAN is usually too narrow, but the 4f levels that are left out, above all Pr's and Tb's, can really lie inside a wide gap, and make the real one narrower still."], "values": {"surface_energy_J_per_m2": 0.96, "ionisation_energy_eV": 8.26, "electron_affinity_eV": 4.93, "ionisation_energy_hse06_eV": 9.0, "electron_affinity_hse06_eV": 4.52, "gap_at_face_eV": 2.97, "filled_surface_states_above_valence_top_eV": 0.35, "tensile_surface_stress_averaged_over_directions_N_per_m": 1.8, "outer_atoms_move_out_from_slab_middle_A": {"O": 0.04}}, "structure": {"origin_choice": 2, "cell": {"a": 7.06, "c": 6.233}, "sites": [["Er", "4a", 0, 0.75, 0.125], ["V", "4b", 0, 0.25, 0.375], ["O", "16h", 0, 0.0646, 0.1996]], "relaxed_in": "r²SCAN", "starting_structure": "a measured one from the Crystallography Open Database", "slab": {"atoms": 60, "thickness_A": 25.0, "surface_cell": {"a": 5.89, "b": 5.89, "gamma": 116.0}}}, "ground_state": {"method": "r²SCAN", "program": "our DFT code", "energy_above_hull_meV_per_atom": 0, "magnetic_order_without_4f_moments": "none"}, "run_times": {"this_property": ["The learned potential PET-OMat, first guess at the structure, which DFT may not use (12 atoms): 18 s on 4 vCPUs (Intel Xeon).", "The learned potential PET-OMat, screening and relaxations of candidate slabs, 3 runs (at most 128 atoms): from 72 s (1 face) to 10 min (13 faces) on 16 vCPUs (AMD EPYC), summing to 14 min.", "Our DFT code, r²SCAN relaxation in a fixed cell, 6 runs (9 k-points, cell with vacuum): from 12 s (36 atoms, 5 steps) to 24 s (60 atoms, 5 steps) on 16 vCPUs (AMD EPYC), summing to 1.8 min.", "Our DFT code, r²SCAN single point, 7 runs: from 9 s (12 atoms, 80 k-points) to 26 s (36 atoms, 9 k-points, cell with vacuum) on 4 vCPUs (AMD EPYC), summing to 2.2 min.", "Our DFT code, r²SCAN single point, 5 runs (cell with vacuum): from 14 s (36 atoms, 16 k-points) to 24 s (60 atoms, 16 k-points) on 16 vCPUs (AMD EPYC), summing to 89 s.", "Our DFT code, r²SCAN single point with band energies, 3 runs (60 atoms, cell with vacuum): from 26 s (12 k-points, bands at 16 k-points) to 48 s (16 k-points, bands at 24 k-points) on 16 vCPUs (AMD EPYC), summing to 2.0 min.", "Our DFT code, r²SCAN single point with band energies, 2 runs (12 atoms, bands at 1 k-point): 6 s (32 k-points) and 6 s (45 k-points) on 4 vCPUs (AMD EPYC).", "Our DFT code, HSE06 single point with band energies (12 atoms, 32 k-points, bands at 1 k-point): 19 s on 16 vCPUs (AMD EPYC).", "Our DFT code, HSE06 single point, 3 runs (36 atoms, cell with vacuum): from 4.4 min (4 k-points) to 6.4 min (9 k-points) on 16 vCPUs (AMD EPYC), summing to 16 min.", "Together these used 9.5 vCPU-hours.", "These runs were for 3 cuts of its faces together."]}}